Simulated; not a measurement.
{"formula": "TiSi2", "space_group": "Fddd", "property": "the elastic constants, and the bulk, shear and Young's moduli", "method": {"name": "small strains, starting from the crystal as relaxed in vdW-DF2", "program": "VASP 6.6.1", "run_in": "vdW-DF2", "as_run": ["VASP strained the relaxed crystal, in vdW-DF2."], "in_general": "The cell is strained slightly along each independent direction, its atoms are relaxed, and the elastic constants are read from the stresses, in the ground state's own method and magnetic order. The moduli are Hill's means for a dense polycrystal at 0 K. They say how a perfect crystal gives at first, and nothing of when it yields or breaks. Our DFT code, VASP or ABINIT gives the forces and stresses, and our own scripts fit the constants to them. Outside our DFT code they also relax the atoms, and they correct VASP's stress for its cutoff."}, "notes": ["VASP strained the relaxed crystal, in vdW-DF2."], "values": {"bulk_modulus_in_GPa": 109, "shear_modulus_in_GPa": 92, "Young's_modulus_in_GPa": 215}, "structure": {"origin_choice": 2, "cell": {"a": 4.913, "b": 8.512, "c": 8.662}, "sites": [["Ti", "8a", 0.125, 0.125, 0.125], ["Si", "16f", 0.125, 0.462, 0.125]], "relaxed_in": "vdW-DF2", "starting_structure": "a measured one from the Crystallography Open Database"}, "notes_on_the_results": {"notes": ["Elastic constants in GPa (atoms relaxed under strains of about 2%, x along a and y in the plane of a and b): C₁₁ = 238, C₁₂ = 12.0, C₁₃ = 72.5, C₂₂ = 223, C₂₃ = 25.6, C₃₃ = 322, C₄₄ = 65.7, C₅₅ = 90.3, C₆₆ = 90.8.", "A polycrystal, by Hill's mean: bulk modulus 109 GPa, shear modulus 91.9 GPa, Young's modulus 215 GPa, Poisson's ratio 0.17."]}, "run_times": {"this_calculation": ["The learned potential PET-OMat, finite-difference Hessian to precondition DFT's relaxation, 6 runs (6 atoms): 8 to 9 s each on 4 vCPUs (AMD EPYC), summing to 52 s.", "VASP, vdW-DF2 relaxation in a fixed cell for the elastic constants, 6 runs (6 atoms, 14×14×14 k-mesh, 3 steps): 7.4 to 11 min each on 16 vCPUs, summing to 56 min.", "Together these used 15 vCPU-hours."]}}